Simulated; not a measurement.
{"formula": "AgIrO3", "space_group": "P-1", "property": "Bader charges", "method": {"name": "r²SCAN, with Bader's analysis of the density", "program": "our DFT code", "known_error": "In our tests on over 100 crystals, our DFT code's and VASP's mean charges of an element differed by 0.01 e in the median, and by about 0.3 e at most, in perchlorates, where our DFT code's match a calculation with all the electrons."}, "notes": ["Sites are numbered by element in the order of the structure's list, and are given only where an element's atoms differ by 0.05 e or more.", "A Bader charge is not an oxidation state: in a salt it's usually smaller, and in an alloy it also counts how the atoms share the space.", "Our own script averages the atoms' charges, and gives any maximum of the density on a bond between two like atoms of a non-metal or metalloid to those atoms.", "Electrons between the atoms, as in an electride, count as an atom's unless the density has a maximum there.", "The values leave out spin–orbit coupling.", "The remaining notes are on the crystal's structure and ground state.", "Without a U, r²SCAN can turn an insulating oxide or halide with moments into a metal.", "The magnetic orders were compared without spin–orbit coupling, which is strong on Ir, and can change which is lowest.", "r²SCAN can give a metal moments that are too large, or that the real one lacks, and can choose the wrong order."], "values": {"mean_charges_e": {"Ag": 0.77, "Ir": 1.97, "O": -0.91}, "charges_of_unlike_sites_e": {"O1": -0.89, "O2": -0.94, "O3": -0.91}, "mean_basin_volumes_Å3": {"Ag": 18.4, "Ir": 11.8, "O": 11.9}}, "structure": {"cell": {"a": 5.251, "b": 5.307, "c": 6.027, "alpha": 100.2, "beta": 105.23, "gamma": 119.14}, "sites": [["Ag", "2i", 0.2271, 0.1896, 0.3983], ["Ir", "2i", 0.3321, 0.6701, 0.9979], ["O", "2i", 0.1004, 0.458, 0.1876], ["O", "2i", 0.2759, 0.288, 0.8011], ["O", "2i", 0.4846, 0.0902, 0.1971]], "relaxed_in": "r²SCAN", "starting_structure": "a calculated one from the Open Quantum Materials Database"}, "ground_state": {"method": "r²SCAN", "program": "our DFT code", "energy_above_hull_meV_per_atom": 57, "magnetic_order": "antiferromagnetic"}, "notes_on_the_results": {"notes": ["The remaining notes are on the crystal's structure and ground state.", "The crystal's relaxation began in space group R-3 with 10 atoms in the primitive cell, and didn't keep that symmetry.", "Spin–orbit coupling takes the ground state's density of states at the Fermi level from 0.25 to 0.38 per eV per atom.", "Spin–orbit coupling takes the ground state's largest spin moment from 0.57 to 0.32 μB."]}, "run_times": {"this_property": ["Our DFT code, r²SCAN single point with Bader charges (20 atoms, 400 k-points, spin-polarised): 2.4 min on 16 vCPUs (AMD EPYC)."]}}